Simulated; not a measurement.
{"formula": "Ca2PtZn3Ge4", "space_group": "P-4m2", "property": "orbital make-up of the electronic states", "method": {"name": "r²SCAN, with Löwdin's projections of the states", "program": "our DFT code", "known_error": "In our tests on 61 crystals, our DFT code and VASP agreed within 0.05 eV on a centre and 1 point on a share nine times in ten, but another choice of orbitals often changes a share by 10 to 60% of itself, and typically moves a centre by 0.1 eV, or by 0.3 for an early metal's d and 0.7 for a metal's p."}, "notes": ["Our DFT code projects the states on free atoms' orbitals, made orthogonal by Löwdin's method, and our own script averages over energy, so counts and shares are approximate.", "A shell's centre is the mean energy of the middle 80% of its filled states, over all its element's atoms, and its marks are the means around their 10% and 90% points. Its count includes its share of the bonds, so a formally empty shell has one too.", "In our tests against measurement (in arXiv:1505.05245 and arXiv:2007.11150), r²SCAN put the d states of Zn and Cd 1.6 to 3.2 eV too high.", "Energies are from the Fermi level, and states are counted down to −12 eV, or −17 for Zn 3d, Ge 4s and Ge 4p. A shell may have gaps between its marks, so its centre is a mean and needn't be a level. Weight in a distant band can pull a mark far out, and the centre too.", "Densities of states are of both spins, and are converged to about 5%, except beside narrow peaks and in dips. Those at the Fermi level are averaged over about 0.1 eV, so beside a steep edge they take in its tail.", "The rest of the states lies in shells that aren't named, such as most elements' outer s, or in no orbital, as between the atoms. Most metals' empty p shells aren't projected on, so their neighbours' counts and shares take in part of that weight.", "The empty d shell of Ca is projected on for the shares, and not for the counts.", "The d shell of Ca is wide enough to take in part of the neighbours' states, so its weight at the Fermi level can be too high.", "These states are calculated without spin–orbit coupling, which would split Pt 5d."], "structure": {"cell": {"a": 4.218, "c": 10.641}, "sites": [["Ca", "2g", 0, 0.5, 0.2408], ["Pt", "1a", 0, 0, 0], ["Zn", "1b", 0.5, 0.5, 0], ["Zn", "2g", 0, 0.5, 0.6379], ["Ge", "1c", 0.5, 0.5, 0.5], ["Ge", "1d", 0, 0, 0.5], ["Ge", "2g", 0, 0.5, 0.8664]], "relaxed_in": "r²SCAN", "starting_structure": "a calculated one from the Alexandria database"}, "values": {"filled_shells": {"Pt 5d": {"electrons_per_atom": 9.1, "centre_eV": -3.51, "lower_mark_eV": -5.2, "upper_mark_eV": -1.3}, "Zn 3d": {"electrons_per_atom": 9.9, "centre_eV": -7.85, "lower_mark_eV": -8.2, "upper_mark_eV": -7.4}, "Ge 4s": {"electrons_per_atom": 1.7, "centre_eV": -8.77, "lower_mark_eV": -11.2, "upper_mark_eV": -3.0}, "Ge 4p": {"electrons_per_atom": 3.6, "centre_eV": -3.3, "lower_mark_eV": -7.2, "upper_mark_eV": -0.7}}, "states_at_the_fermi_level_per_eV_per_atom": 0.34, "mean_states_per_eV_per_atom_in_ranges_from_the_fermi_level": {"−1.5 to 0 eV": 0.4, "−0.3 to 0 eV": 0.33, "0 to 0.3 eV": 0.32, "0 to 1.5 eV": 0.21}, "shares_at_the_fermi_level_percent": {"Ge 4p": 51, "Ca 3d": 16, "Pt 5d": 13, "Ge 4s": 6, "Zn 3d": 1, "the rest": 12}, "states_at_the_fermi_level_per_eV_per_atom_of_its_element": {"Ca 3d": 0.27, "Pt 5d": 0.44, "Zn 3d": 0.016, "Ge 4s": 0.051, "Ge 4p": 0.44}}, "ground_state": {"method": "r²SCAN", "program": "our DFT code", "energy_above_hull_meV_per_atom": 69, "magnetic_order": "none"}, "notes_on_the_results": {"notes": ["Within 1.5 eV of the Fermi level the density of states, per eV and atom and averaged over about 0.1 eV, is highest (0.47) at −0.85 eV. Within 1.5 eV of the Fermi level it is lowest (0.13) at +0.55 eV."]}, "run_times": {"this_property": ["Our DFT code, r²SCAN single point with density of states, 2 runs (10 atoms, 324 k-points, 1,792-point k-mesh for the density of states): 29 to 34 s each on 16 vCPUs (AMD EPYC).", "Of these, the runs added for the analysis of the shells (methods run: r²SCAN) used 7.7 vCPU-minutes.", "Of these, the runs added for the analysis of the Fermi level (methods run: r²SCAN) used 9.1 vCPU-minutes.", "A calculation may also rest on runs that weren't added for it."]}}